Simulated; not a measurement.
{"material": "Cr on H-terminated diamond(111)", "family": "contacts to diamond", "design": {"semiconductor": "diamond", "face": "(111)", "contact": "Cr", "termination": "H"}, "name": "Cr on H-terminated diamond(111)", "semiconductor": "diamond", "semiconductor_face": "(111)", "contact": "Cr", "contact_structure": "bcc", "contact_space_group": "Im-3m", "spin": "none, so any magnetic order is left out", "terminating_element": "H", "segregated_element": null, "method": "Periodic cells of alternating semiconductor and contact, each with two interfaces and its own orientation of the contact, which takes the strain. The learned potential PET-MAD chose each cell's endings and arrangement. Our DFT code then relaxed all but the semiconductor's middle in r²SCAN (PAW, 480 eV). A barrier joins r²SCAN's Fermi level to the bulk's HSE06 band edges through the electrostatic potential in that middle, with spin–orbit coupling in the valence edge. It and the interface energy are means of the cell's two interfaces. The interface energy is against the bulk semiconductor and the strained contact, whose strain energy is the learned potential's, at the chemical potentials given, which are in the middle of any range that is left free, and against the pure element for any added atoms. That with no reservoir has each cell at the potentials that favour it least, of those that the two crystals allow. A relaxation has settled once its forces are under 0.12 eV/Å and the next step promises under 0.03 eV, or once they are under 0.35 eV/Å and two steps have gained under 0.03 eV.", "check_against_measurements": {"summary": "This method failed its comparison with measurements on such contacts. Against published hole barriers of 38 contacts on bare or terminated diamond, it was 0.62 eV off (root mean square), and 0.31 eV too high on average. The difference between two contacts or terminations was 0.66 eV off, which ties with the 0.67 eV of predicting none. Compounds and interface energies are unchecked. That comparison came before terminated faces were made to keep their order, and a rerun of most of those cases was no better. The calculated gap is 5.30 eV, against a measured 5.47 (as quoted by Baumann and Nemanich, Journal of Applied Physics 83, 2072, 1998). So these values are this method's, and aren't known to be a real contact's.", "properties": {}}, "notes": ["every interface is clean and at 0 K; the search lets the outer 3 to 4 Å of each crystal mix, which for a reactive metal can take up most or all of the contact, as that may be only 11 Å thick", "the search is short and can miss the lowest arrangement, and the barriers have no image lowering or band bending", "the k-mesh is shifted to leave out the zone's centre, so states at a band's very edge aren't sampled; a negative barrier means that the Fermi level lies in the band, and its size is rough", "VASP supplied the band edges' small steps from the k-mesh to the true extrema, and the spin–orbit shift", "each face has one terminating atom for each of its outer atoms, and the search favoured arrangements that keep that layer on it under the contact"], "caution": "Some of these results are doubtful; see the notes after them.", "electron_barrier_eV": 4.65, "hole_barrier_eV": 0.64, "hse06_band_gap_eV": 5.3, "interface_energy_J_per_m2": 2.54, "interface_energy_with_no_reservoir_J_per_m2": 2.54, "values_are": "means over the cells", "cells_without_a_result": 0, "barrier_standard_error_eV": 0.1, "barrier_standard_error_is": "from the 0.14 eV by which such a contact's cells usually scatter", "chemical_potentials_against_the_elements_eV": {"C": 0.0, "Cr": 0.0}, "cells": [{"contact_face": "(110)", "contact_strains_percent": [3.1, -6.0], "area_angstrom2": 54.9, "formula": "C220H20Cr70", "electron_barrier_eV": 4.57, "hole_barrier_eV": 0.73, "interface_energy_J_per_m2": 2.55, "k_mesh": [6, 4, 1], "largest_force_eV_per_angstrom": 0.299, "relaxation_settled": true, "thickest_mixed_layer_angstrom": 0.0, "contact_atoms": 70, "contact_atoms_over_3.6_angstrom_from_the_semiconductors": 70, "structure_from_the_learned_potential": {"lattice_angstrom": [[-5.035, 0.0, 0.0], [-1.259, -10.902, 0.0], [0.357, -0.884, 40.649]], "species": ["Cr", "Cr", "Cr", "Cr", "Cr", "Cr", "Cr", "Cr", "Cr", "Cr", "Cr", "Cr", "Cr", "Cr", "Cr", "Cr", "Cr", "Cr", "Cr", "Cr", "H", "H", "H", "H", "H", "H", "H", "H", "H", "H", "C", "C", "C", "C", "C", "C", "C", "C", "C", "C", "C", "C", "C", "C", "C", "C", "C", "C", "C", "C", "C", "C", "C", "C", "C", "C", "C", "C", "C", "C", "C", "C", "C", "C", "C", "C", "C", "C", "C", "C", "C", "C", "C", "C", "C", "C", "C", "C", "C", "C", "C", "C", "C", "C", "C", "C", "C", "C", "C", "C", "C", "C", "C", "C", "C", "C", "C", "C", "C", "C", "C", "C", "C", "C", "C", "C", "C", "C", "C", "C", "C", "C", "C", "C", "C", "C", "C", "C", "C", "C", "C", "C", "C", "C", "C", "C", "C", "C", "C", "C", "C", "C", "C", "C", "C", "C", "C", "C", "C", "C", "C", "C", "C", "C", "C", "C", "C", "C", "C", "C", "C", "C", "C", "C", "C", "C", "C", "C", "C", "C", "C", "C", "C", "C", "C", "C", "C", "C", "C", "C", "C", "C", "C", "C", "C", "C", "C", "C", "C", "C", "C", "C", "C", "C", "C", "C", "C", "C", "C", "C", "C", "C", "C", "C", "C", "C", "C", "C", "C", "C", "C", "C", "C", "C", "C", "C", "C", "C", "C", "C", "C", "C", "C", "C", "C", "C", "C", "C", "C", "C", "C", "C", "C", "C", "C", "C", "C", "C", "C", "C", "C", "C", "C", "C", "C", "C", "C", "C", "C", "C", "C", "C", "C", "C", "C", "C", "C", "C", "C", "C", "H", "H", "H", "H", "H", "H", "H", "H", "H", "H", "Cr", "Cr", "Cr", "Cr", "Cr", "Cr", "Cr", "Cr", "Cr", "Cr", "Cr", "Cr", "Cr", "Cr", "Cr", "Cr", "Cr", "Cr", "Cr", "Cr", "Cr", "Cr", "Cr", "Cr", "Cr", "Cr", "Cr", "Cr", "Cr", "Cr", "Cr", "Cr", "Cr", "Cr", "Cr", "Cr", "Cr", "Cr", "Cr", "Cr", "Cr", "Cr", "Cr", "Cr", "Cr", "Cr", "Cr", "Cr", "Cr", "Cr"], "cartesian_positions_angstrom": [[-1.571, -7.531, -16.277], [-3.334, -9.712, -16.276], [-1.318, -0.99, -16.276], [-0.564, -3.17, -16.276], [-4.844, -5.35, -16.277], [-3.081, -3.17, -16.276], [-2.327, -5.35, -16.277], [-3.837, -0.991, -16.277], [-4.088, -7.531, -16.276], [-5.851, -9.712, -16.275], [-3.214, -6.45, -14.342], [-4.974, -8.627, -14.339], [-4.21, -10.806, -14.342], [-5.736, -6.448, -14.342], [-1.696, -10.803, -14.342], [-4.714, -2.085, -14.338], [-2.456, -8.627, -14.338], [-2.2, -2.082, -14.338], [-3.97, -4.265, -14.338], [-1.448, -4.268, -14.338], [-3.77, -6.534, -11.602], [-5.044, -4.362, -11.606], [-1.255, -6.541, -11.602], [-2.514, -4.358, -11.604], [-1.25, -2.182, -11.605], [-5.039, -8.732, -11.605], [-2.529, -8.723, -11.609], [-3.768, -2.196, -11.607], [-2.521, -0.007, -11.608], [-1.262, -10.906, -11.606], [-5.035, -4.358, -10.503], [-3.773, -6.537, -10.498], [-2.515, -4.362, -10.501], [-1.254, -6.542, -10.498], [-1.259, -2.18, -10.502], [-3.777, -2.182, -10.503], [-2.516, -8.72, -10.503], [-5.032, -8.725, -10.5], [-2.519, -0.003, -10.503], [-0.0, -0.001, -10.501], [-3.774, -3.635, -10.019], [-2.519, -10.175, -10.023], [-5.036, -1.455, -10.019], [-2.518, -1.456, -10.019], [-5.034, -5.81, -10.017], [-1.254, -7.997, -10.018], [-2.511, -5.814, -10.016], [-5.034, -10.178, -10.022], [-1.258, -3.632, -10.017], [-3.775, -7.994, -10.018], [-2.52, -10.173, -8.476], [-3.776, -3.633, -8.472], [-5.034, -1.453, -8.471], [-2.513, -5.816, -8.468], [-3.776, -7.995, -8.47], [-2.519, -1.452, -8.472], [-5.034, -10.177, -8.474], [-5.036, -5.812, -8.47], [-1.259, -3.633, -8.469], [-1.259, -7.997, -8.471], [-5.036, -7.267, -7.957], [-3.774, -5.088, -7.956], [-2.517, -7.271, -7.955], [-1.259, -9.451, -7.956], [-3.778, -9.448, -7.957], [-1.258, -0.725, -7.96], [-2.518, -2.906, -7.957], [-3.776, -0.727, -7.956], [-5.035, -2.907, -7.958], [-1.257, -5.085, -7.954], [-5.037, -7.267, -6.415], [-2.519, -7.269, -6.415], [-1.261, -9.448, -6.415], [-3.775, -5.088, -6.415], [-3.776, -9.448, -6.417], [-2.518, -2.906, -6.417], [-5.036, -2.907, -6.418], [-1.259, -0.725, -6.418], [-3.776, -0.725, -6.417], [-1.255, -5.089, -6.415], [-2.519, -8.721, -5.903], [-1.261, -6.542, -5.901], [-5.036, -8.723, -5.904], [-1.258, -10.902, -5.902], [-3.777, -10.9, -5.903], [-3.777, -6.542, -5.903], [-5.033, -4.36, -5.904], [-2.516, -4.361, -5.903], [-3.777, -2.179, -5.905], [-1.26, -2.18, -5.904], [-1.261, -6.542, -4.361], [-2.522, -8.722, -4.363], [-3.78, -6.542, -4.362], [-1.26, -10.9, -4.361], [-5.04, -8.723, -4.363], [-2.519, -0.002, -4.363], [-5.035, -4.361, -4.363], [-2.518, -4.36, -4.359], [-1.26, -2.179, -4.364], [-3.776, -2.18, -4.364], [-5.035, -1.453, -3.85], [-2.519, -1.453, -3.85], [-5.035, -10.176, -3.85], [-1.263, -7.995, -3.852], [-2.521, -10.175, -3.851], [-3.781, -7.997, -3.85], [-5.039, -5.814, -3.852], [-2.519, -5.816, -3.85], [-3.778, -3.632, -3.851], [-1.256, -3.633, -3.85], [-5.036, -1.454, -2.313], [-2.518, -1.454, -2.313], [-5.036, -10.175, -2.313], [-1.259, -7.995, -2.313], [-2.518, -10.175, -2.313], [-3.777, -7.995, -2.313], [-5.036, -5.814, -2.313], [-2.518, -5.814, -2.313], [-3.777, -3.634, -2.313], [-1.259, -3.634, -2.313], [-3.777, -0.727, -1.799], [-1.259, -0.727, -1.799], [-3.777, -9.448, -1.799], [-5.036, -7.268, -1.799], [-1.259, -9.448, -1.799], [-2.518, -7.268, -1.799], [-3.777, -5.088, -1.799], [-1.259, -5.088, -1.799], [-2.518, -2.907, -1.799], [-5.036, -2.907, -1.799], [-3.777, -0.727, -0.257], [-1.259, -0.727, -0.257], [-3.777, -9.448, -0.257], [-5.036, -7.268, -0.257], [-1.259, -9.448, -0.257], [-2.518, -7.268, -0.257], [-3.777, -5.088, -0.257], [-1.259, -5.088, -0.257], [-2.518, -2.907, -0.257], [-5.036, -2.907, -0.257], [-3.777, -10.902, 0.257], [-1.259, -10.902, 0.257], [-2.518, -8.722, 0.257], [-3.777, -6.541, 0.257], [-5.036, -8.722, 0.257], [-1.259, -6.541, 0.257], [-2.518, -4.361, 0.257], [-5.036, -4.361, 0.257], [-1.259, -2.18, 0.257], [-3.777, -2.18, 0.257], [-3.777, -10.902, 1.799], [-1.259, -10.902, 1.799], [-2.518, -8.722, 1.799], [-3.777, -6.541, 1.799], [-5.036, -8.722, 1.799], [-1.259, -6.541, 1.799], [-2.518, -4.361, 1.799], [-5.036, -4.361, 1.799], [-1.259, -2.18, 1.799], [-3.777, -2.18, 1.799], [-2.518, -10.175, 2.313], [-5.036, -10.175, 2.313], [-1.259, -7.995, 2.313], [-2.518, -5.814, 2.313], [-3.777, -7.995, 2.313], [-5.036, -5.814, 2.313], [-1.259, -3.634, 2.313], [-3.777, -3.634, 2.313], [-5.036, -1.454, 2.313], [-2.518, -1.454, 2.313], [-2.514, -10.176, 3.847], [-5.036, -10.177, 3.849], [-1.253, -7.996, 3.851], [-2.517, -5.816, 3.85], [-3.772, -7.998, 3.852], [-5.034, -5.815, 3.851], [-1.262, -3.637, 3.851], [-3.781, -3.637, 3.849], [-5.038, -1.453, 3.852], [-2.522, -1.453, 3.851], [-1.262, -0.724, 4.365], [-3.78, -0.726, 4.369], [-3.774, -9.455, 4.361], [-5.038, -2.908, 4.365], [-2.522, -2.909, 4.365], [-2.512, -7.27, 4.363], [-1.26, -5.091, 4.364], [-1.258, -9.45, 4.363], [-5.03, -7.269, 4.363], [-3.774, -5.09, 4.364], [-5.035, -2.907, 5.906], [-1.258, -0.721, 5.906], [-3.778, -9.451, 5.902], [-3.785, -0.724, 5.908], [-2.516, -2.901, 5.908], [-1.261, -9.442, 5.904], [-3.776, -5.084, 5.904], [-1.26, -5.088, 5.904], [-5.032, -7.264, 5.903], [-2.518, -7.266, 5.905], [-3.777, -2.177, 6.424], [-1.256, -2.174, 6.424], [-2.522, -8.722, 6.415], [-5.038, -4.362, 6.421], [-2.523, -0.002, 6.422], [-5.034, -8.719, 6.413], [-5.038, 0.008, 6.42], [-2.516, -4.357, 6.415], [-3.776, -6.537, 6.419], [-1.256, -6.541, 6.418], [-1.26, -2.186, 7.964], [-5.035, -4.364, 7.961], [-3.78, -2.179, 7.964], [-2.517, -4.364, 7.956], [-3.776, -10.905, 7.964], [-5.038, -8.724, 7.954], [-2.522, -8.723, 7.952], [-5.04, -0.002, 7.958], [-3.78, -6.545, 7.957], [-1.263, -6.544, 7.958], [-2.518, -1.458, 8.478], [-1.259, -3.639, 8.48], [-5.04, -10.179, 8.471], [-5.04, -1.453, 8.477], [-3.775, -3.635, 8.477], [-1.264, -8.0, 8.47], [-2.518, -10.173, 8.474], [-5.037, -5.818, 8.476], [-2.523, -5.817, 8.473], [-3.778, -7.997, 8.472], [-1.261, -3.63, 10.028], [-2.516, -1.453, 10.025], [-3.774, -3.628, 10.025], [-2.518, -10.172, 10.022], [-5.036, -10.179, 10.018], [-5.034, -1.454, 10.024], [-1.26, -7.996, 10.015], [-2.521, -5.811, 10.018], [-3.781, -7.995, 10.019], [-5.036, -5.809, 10.024], [-5.035, -2.907, 10.504], [-3.776, -0.727, 10.506], [-5.038, -7.265, 10.496], [-2.517, -2.905, 10.511], [-3.781, -9.449, 10.495], [-2.52, -7.268, 10.493], [-1.257, -0.724, 10.503], [-1.258, -9.45, 10.502], [-1.262, -5.085, 10.505], [-3.777, -5.081, 10.507], [-3.776, -0.725, 11.61], [-5.034, -7.263, 11.602], [-5.032, -2.897, 11.609], [-3.773, -9.454, 11.599], [-2.519, -2.904, 11.616], [-1.263, -0.717, 11.607], [-2.523, -7.271, 11.599], [-1.257, -9.459, 11.606], [-1.26, -5.074, 11.612], [-3.786, -5.076, 11.614], [-5.116, -0.777, 14.339], [-2.599, -0.776, 14.339], [-4.606, -9.494, 14.339], [-2.089, -9.494, 14.339], [-1.088, -5.136, 14.338], [-5.362, -7.313, 14.34], [-2.844, -7.314, 14.34], [-4.365, -2.957, 14.341], [-3.605, -5.136, 14.339], [-1.847, -2.958, 14.341], [-4.484, -6.226, 16.272], [-2.973, -10.587, 16.274], [-2.722, -4.046, 16.273], [-1.967, -6.226, 16.273], [-3.729, -8.407, 16.274], [-0.96, -1.865, 16.275], [-5.24, -4.046, 16.274], [-5.491, -10.587, 16.275], [-1.211, -8.407, 16.274], [-3.477, -1.865, 16.275], [-4.612, -9.501, 18.301], [-5.367, -7.32, 18.301], [-2.094, -9.501, 18.301], [-2.85, -7.32, 18.301], [-3.605, -5.14, 18.301], [-4.36, -2.96, 18.302], [-1.087, -5.14, 18.301], [-1.843, -2.96, 18.302], [-2.598, -0.779, 18.301], [-5.116, -0.779, 18.301], [-3.732, -8.413, 20.323], [-4.487, -6.232, 20.323], [-1.214, -8.413, 20.323], [-1.969, -6.232, 20.323], [-2.724, -4.052, 20.323], [-3.48, -1.871, 20.323], [-5.242, -4.052, 20.323], [-0.962, -1.871, 20.323], [-2.976, -10.593, 20.323], [-5.494, -10.593, 20.323], [-2.851, -7.325, 22.343], [-3.606, -5.144, 22.343], [-5.369, -7.325, 22.343], [-1.088, -5.144, 22.343], [-1.843, -2.964, 22.343], [-2.598, -0.783, 22.343], [-4.361, -2.964, 22.343], [-5.116, -0.783, 22.343], [-2.095, -9.505, 22.343], [-4.613, -9.505, 22.342]]}, "structure_relaxed_in_r2scan": {"lattice_angstrom": [[-5.035, 0.0, 0.0], [-1.259, -10.902, 0.0], [0.362, -0.882, 40.732]], "species": ["Cr", "Cr", "Cr", "Cr", "Cr", "Cr", "Cr", "Cr", "Cr", "Cr", "Cr", "Cr", "Cr", "Cr", "Cr", "Cr", "Cr", "Cr", "Cr", "Cr", "H", "H", "H", "H", "H", "H", "H", "H", "H", "H", "C", "C", "C", "C", "C", "C", "C", "C", "C", "C", "C", "C", "C", "C", "C", "C", "C", "C", "C", "C", "C", "C", "C", "C", "C", "C", "C", "C", "C", "C", "C", "C", "C", "C", "C", "C", "C", "C", "C", "C", "C", "C", "C", "C", "C", "C", "C", "C", "C", "C", "C", "C", "C", "C", "C", "C", "C", "C", "C", "C", "C", "C", "C", "C", "C", "C", "C", "C", "C", "C", "C", "C", "C", "C", "C", "C", "C", "C", "C", "C", "C", "C", "C", "C", "C", "C", "C", "C", "C", "C", "C", "C", "C", "C", "C", "C", "C", "C", "C", "C", "C", "C", "C", "C", "C", "C", "C", "C", "C", "C", "C", "C", "C", "C", "C", "C", "C", "C", "C", "C", "C", "C", "C", "C", "C", "C", "C", "C", "C", "C", "C", "C", "C", "C", "C", "C", "C", "C", "C", "C", "C", "C", "C", "C", "C", "C", "C", "C", "C", "C", "C", "C", "C", "C", "C", "C", "C", "C", "C", "C", "C", "C", "C", "C", "C", "C", "C", "C", "C", "C", "C", "C", "C", "C", "C", "C", "C", "C", "C", "C", "C", "C", "C", "C", "C", "C", "C", "C", "C", "C", "C", "C", "C", "C", "C", "C", "C", "C", "C", "C", "C", "C", "C", "C", "C", "C", "C", "C", "C", "C", "C", "C", "C", "C", "C", "C", "C", "C", "C", "C", "H", "H", "H", "H", "H", "H", "H", "H", "H", "H", "Cr", "Cr", "Cr", "Cr", "Cr", "Cr", "Cr", "Cr", "Cr", "Cr", "Cr", "Cr", "Cr", "Cr", "Cr", "Cr", "Cr", "Cr", "Cr", "Cr", "Cr", "Cr", "Cr", "Cr", "Cr", "Cr", "Cr", "Cr", "Cr", "Cr", "Cr", "Cr", "Cr", "Cr", "Cr", "Cr", "Cr", "Cr", "Cr", "Cr", "Cr", "Cr", "Cr", "Cr", "Cr", "Cr", "Cr", "Cr", "Cr", "Cr"], "cartesian_positions_angstrom": [[-1.573, -7.523, -16.302], [-3.336, -9.704, -16.302], [-1.322, -0.982, -16.306], [-0.566, -3.162, -16.31], [-4.846, -5.343, -16.307], [-3.084, -3.162, -16.31], [-2.328, -5.343, -16.307], [-3.84, -0.982, -16.306], [-4.091, -7.523, -16.302], [-5.854, -9.704, -16.302], [-3.217, -6.436, -14.353], [-4.974, -8.615, -14.35], [-4.212, -10.794, -14.352], [-5.735, -6.436, -14.352], [-1.695, -10.794, -14.353], [-4.717, -2.073, -14.362], [-2.456, -8.615, -14.35], [-2.2, -2.073, -14.362], [-3.97, -4.255, -14.362], [-1.451, -4.255, -14.363], [-3.776, -6.532, -11.616], [-5.039, -4.357, -11.616], [-1.261, -6.537, -11.616], [-2.518, -4.35, -11.615], [-1.255, -2.178, -11.611], [-5.042, -8.722, -11.62], [-2.524, -8.721, -11.622], [-3.77, -2.187, -11.614], [-2.518, 0.001, -11.614], [-1.263, -10.902, -11.615], [-5.034, -4.358, -10.509], [-3.775, -6.538, -10.51], [-2.517, -4.357, -10.508], [-1.256, -6.537, -10.509], [-1.262, -2.178, -10.504], [-3.777, -2.179, -10.507], [-2.519, -8.72, -10.514], [-5.037, -8.721, -10.513], [-2.523, 0.003, -10.507], [-0.002, 0.002, -10.508], [-3.776, -3.631, -10.023], [-2.521, -10.174, -10.028], [-5.037, -1.453, -10.026], [-2.52, -1.451, -10.024], [-5.035, -5.81, -10.024], [-1.259, -7.992, -10.032], [-2.516, -5.81, -10.027], [-5.039, -10.172, -10.026], [-1.258, -3.631, -10.025], [-3.778, -7.995, -10.029], [-2.517, -10.174, -8.475], [-3.776, -3.632, -8.474], [-5.036, -1.452, -8.476], [-2.516, -5.81, -8.475], [-3.775, -7.994, -8.475], [-2.517, -1.451, -8.472], [-5.037, -10.175, -8.472], [-5.035, -5.815, -8.472], [-1.258, -3.633, -8.474], [-1.259, -7.993, -8.478], [-5.035, -7.269, -7.965], [-3.777, -5.086, -7.96], [-2.517, -7.265, -7.966], [-1.26, -9.446, -7.964], [-3.776, -9.448, -7.965], [-1.258, -0.725, -7.965], [-2.517, -2.906, -7.964], [-3.778, -0.728, -7.963], [-5.035, -2.906, -7.963], [-1.257, -5.085, -7.962], [-5.034, -7.268, -6.421], [-2.518, -7.268, -6.423], [-1.258, -9.443, -6.421], [-3.776, -5.089, -6.418], [-3.778, -9.446, -6.421], [-2.519, -2.907, -6.422], [-5.034, -2.908, -6.421], [-1.259, -0.728, -6.421], [-3.777, -0.728, -6.422], [-1.256, -5.085, -6.42], [-2.519, -8.72, -5.912], [-1.259, -6.54, -5.913], [-5.035, -8.72, -5.905], [-1.257, -10.897, -5.912], [-3.778, -10.9, -5.91], [-3.775, -6.541, -5.909], [-5.033, -4.362, -5.907], [-2.517, -4.362, -5.911], [-3.776, -2.18, -5.905], [-1.259, -2.183, -5.909], [-1.258, -6.542, -4.371], [-2.517, -8.723, -4.37], [-3.775, -6.541, -4.367], [-1.258, -10.903, -4.369], [-5.035, -8.722, -4.363], [-2.518, 0.001, -4.368], [-5.034, -4.359, -4.366], [-2.516, -4.36, -4.368], [-1.259, -2.181, -4.368], [-3.775, -2.179, -4.363], [-5.036, -1.452, -3.85], [-2.515, -1.45, -3.851], [-5.036, -10.175, -3.854], [-1.259, -7.995, -3.856], [-2.517, -10.176, -3.853], [-3.775, -7.995, -3.856], [-5.036, -5.814, -3.856], [-2.515, -5.815, -3.854], [-3.775, -3.634, -3.853], [-1.257, -3.635, -3.852], [-5.036, -1.454, -2.313], [-2.518, -1.454, -2.313], [-5.036, -10.175, -2.313], [-1.259, -7.995, -2.313], [-2.518, -10.175, -2.313], [-3.777, -7.995, -2.313], [-5.036, -5.814, -2.313], [-2.518, -5.814, -2.313], [-3.777, -3.634, -2.313], [-1.259, -3.634, -2.313], [-3.777, -0.727, -1.799], [-1.259, -0.727, -1.799], [-3.777, -9.448, -1.799], [-5.036, -7.268, -1.799], [-1.259, -9.448, -1.799], [-2.518, -7.268, -1.799], [-3.777, -5.088, -1.799], [-1.259, -5.088, -1.799], [-2.518, -2.907, -1.799], [-5.036, -2.907, -1.799], [-3.777, -0.727, -0.257], [-1.259, -0.727, -0.257], [-3.777, -9.448, -0.257], [-5.036, -7.268, -0.257], [-1.259, -9.448, -0.257], [-2.518, -7.268, -0.257], [-3.777, -5.088, -0.257], [-1.259, -5.088, -0.257], [-2.518, -2.907, -0.257], [-5.036, -2.907, -0.257], [-3.777, -10.902, 0.257], [-1.259, -10.902, 0.257], [-2.518, -8.722, 0.257], [-3.777, -6.541, 0.257], [-5.036, -8.722, 0.257], [-1.259, -6.541, 0.257], [-2.518, -4.361, 0.257], [-5.036, -4.361, 0.257], [-1.259, -2.18, 0.257], [-3.777, -2.18, 0.257], [-3.777, -10.902, 1.799], [-1.259, -10.902, 1.799], [-2.518, -8.722, 1.799], [-3.777, -6.541, 1.799], [-5.036, -8.722, 1.799], [-1.259, -6.541, 1.799], [-2.518, -4.361, 1.799], [-5.036, -4.361, 1.799], [-1.259, -2.18, 1.799], [-3.777, -2.18, 1.799], [-2.518, -10.175, 2.313], [-5.036, -10.175, 2.313], [-1.259, -7.995, 2.313], [-2.518, -5.814, 2.313], [-3.777, -7.995, 2.313], [-5.036, -5.814, 2.313], [-1.259, -3.634, 2.313], [-3.777, -3.634, 2.313], [-5.036, -1.454, 2.313], [-2.518, -1.454, 2.313], [-2.52, -10.178, 3.854], [-5.035, -10.173, 3.853], [-1.259, -7.996, 3.854], [-2.517, -5.813, 3.854], [-3.778, -7.993, 3.854], [-5.034, -5.816, 3.855], [-1.258, -3.637, 3.853], [-3.775, -3.637, 3.852], [-5.033, -1.456, 3.85], [-2.52, -1.451, 3.852], [-1.256, -0.73, 4.365], [-3.779, -0.724, 4.367], [-3.777, -9.447, 4.365], [-5.034, -2.908, 4.364], [-2.517, -2.906, 4.367], [-2.518, -7.268, 4.366], [-1.258, -5.09, 4.367], [-1.261, -9.451, 4.368], [-5.037, -7.269, 4.369], [-3.776, -5.089, 4.368], [-5.036, -2.912, 5.908], [-1.26, -0.728, 5.906], [-3.775, -9.449, 5.908], [-3.779, -0.728, 5.908], [-2.52, -2.911, 5.909], [-1.259, -9.456, 5.91], [-3.775, -5.093, 5.91], [-1.261, -5.092, 5.907], [-5.033, -7.267, 5.91], [-2.516, -7.269, 5.909], [-3.777, -2.18, 6.421], [-1.261, -2.18, 6.422], [-2.516, -8.723, 6.422], [-5.037, -4.368, 6.418], [-2.519, -0.003, 6.417], [-5.036, -8.722, 6.417], [-5.037, -0.008, 6.418], [-2.516, -4.364, 6.42], [-3.775, -6.545, 6.423], [-1.257, -6.542, 6.42], [-1.261, -2.178, 7.965], [-5.036, -4.362, 7.96], [-3.779, -2.179, 7.962], [-2.516, -4.37, 7.963], [-3.78, -10.906, 7.96], [-5.033, -8.721, 7.962], [-2.517, -8.724, 7.964], [-5.035, -0.002, 7.958], [-3.775, -6.542, 7.962], [-1.254, -6.54, 7.961], [-2.521, -1.456, 8.473], [-1.259, -3.632, 8.472], [-5.037, -10.176, 8.47], [-5.036, -1.455, 8.472], [-3.774, -3.634, 8.473], [-1.259, -7.993, 8.472], [-2.52, -10.18, 8.469], [-5.03, -5.815, 8.473], [-2.516, -5.823, 8.475], [-3.774, -7.992, 8.474], [-1.258, -3.634, 10.025], [-2.52, -1.457, 10.023], [-3.774, -3.637, 10.027], [-2.52, -10.18, 10.021], [-5.038, -10.179, 10.02], [-5.038, -1.453, 10.022], [-1.26, -7.994, 10.025], [-2.515, -5.818, 10.027], [-3.775, -7.998, 10.026], [-5.032, -5.818, 10.025], [-5.032, -2.906, 10.508], [-3.778, -0.73, 10.507], [-5.033, -7.272, 10.509], [-2.516, -2.909, 10.51], [-3.78, -9.452, 10.503], [-2.52, -7.27, 10.514], [-1.263, -0.731, 10.508], [-1.262, -9.449, 10.506], [-1.255, -5.09, 10.509], [-3.773, -5.091, 10.509], [-3.779, -0.727, 11.614], [-5.031, -7.273, 11.616], [-5.026, -2.904, 11.615], [-3.776, -9.455, 11.61], [-2.522, -2.91, 11.617], [-1.27, -0.727, 11.614], [-2.52, -7.273, 11.622], [-1.26, -9.449, 11.613], [-1.261, -5.085, 11.617], [-3.772, -5.089, 11.617], [-5.114, -0.769, 14.357], [-2.596, -0.769, 14.357], [-4.603, -9.489, 14.354], [-2.085, -9.489, 14.354], [-1.086, -5.131, 14.346], [-5.359, -7.309, 14.347], [-2.842, -7.309, 14.348], [-4.363, -2.952, 14.35], [-3.604, -5.131, 14.346], [-1.845, -2.952, 14.35], [-4.484, -6.222, 16.296], [-2.973, -10.583, 16.302], [-2.721, -4.041, 16.297], [-1.966, -6.222, 16.296], [-3.728, -8.403, 16.299], [-0.959, -1.861, 16.301], [-5.239, -4.041, 16.297], [-5.491, -10.583, 16.302], [-1.21, -8.403, 16.299], [-3.476, -1.861, 16.301], [-4.61, -9.493, 18.334], [-5.365, -7.313, 18.333], [-2.092, -9.493, 18.334], [-2.847, -7.313, 18.333], [-3.602, -5.133, 18.332], [-4.358, -2.953, 18.333], [-1.084, -5.133, 18.332], [-1.84, -2.953, 18.333], [-2.596, -0.772, 18.334], [-5.113, -0.772, 18.334], [-3.728, -8.404, 20.363], [-4.484, -6.224, 20.362], [-1.211, -8.404, 20.363], [-1.966, -6.224, 20.362], [-2.721, -4.044, 20.362], [-3.477, -1.863, 20.363], [-5.239, -4.044, 20.362], [-0.959, -1.863, 20.363], [-2.973, -10.584, 20.364], [-5.491, -10.584, 20.364], [-2.847, -7.315, 22.392], [-3.602, -5.134, 22.39], [-5.365, -7.315, 22.392], [-1.085, -5.134, 22.39], [-1.84, -2.953, 22.391], [-2.596, -0.773, 22.393], [-4.358, -2.953, 22.391], [-5.114, -0.773, 22.393], [-2.092, -9.495, 22.394], [-4.61, -9.495, 22.394]]}}, {"contact_face": "(110)", "contact_strains_percent": [3.1, -6.0], "area_angstrom2": 54.9, "formula": "C220H20Cr70", "electron_barrier_eV": 4.74, "hole_barrier_eV": 0.56, "interface_energy_J_per_m2": 2.53, "k_mesh": [4, 4, 1], "largest_force_eV_per_angstrom": 0.194, "relaxation_settled": true, "thickest_mixed_layer_angstrom": 0.0, "contact_atoms": 70, "contact_atoms_over_3.6_angstrom_from_the_semiconductors": 70, "structure_from_the_learned_potential": {"lattice_angstrom": [[-1.259, 6.541, 0.0], [-7.553, -4.361, 0.0], [2.144, 0.178, 40.646]], "species": ["Cr", "Cr", "Cr", "Cr", "Cr", "Cr", "Cr", "Cr", "Cr", "Cr", "Cr", "Cr", "Cr", "Cr", "Cr", "Cr", "Cr", "Cr", "Cr", "Cr", "H", "H", "H", "H", "H", "H", "H", "H", "H", "H", "C", "C", "C", "C", "C", "C", "C", "C", "C", "C", "C", "C", "C", "C", "C", "C", "C", "C", "C", "C", "C", "C", "C", "C", "C", "C", "C", "C", "C", "C", "C", "C", "C", "C", "C", "C", "C", "C", "C", "C", "C", "C", "C", "C", "C", "C", "C", "C", "C", "C", "C", "C", "C", "C", "C", "C", "C", "C", "C", "C", "C", "C", "C", "C", "C", "C", "C", "C", "C", "C", "C", "C", "C", "C", "C", "C", "C", "C", "C", "C", "C", "C", "C", "C", "C", "C", "C", "C", "C", "C", "C", "C", "C", "C", "C", "C", "C", "C", "C", "C", "C", "C", "C", "C", "C", "C", "C", "C", "C", "C", "C", "C", "C", "C", "C", "C", "C", "C", "C", "C", "C", "C", "C", "C", "C", "C", "C", "C", "C", "C", "C", "C", "C", "C", "C", "C", "C", "C", "C", "C", "C", "C", "C", "C", "C", "C", "C", "C", "C", "C", "C", "C", "C", "C", "C", "C", "C", "C", "C", "C", "C", "C", "C", "C", "C", "C", "C", "C", "C", "C", "C", "C", "C", "C", "C", "C", "C", "C", "C", "C", "C", "C", "C", "C", "C", "C", "C", "C", "C", "C", "C", "C", "C", "C", "C", "C", "C", "C", "C", "C", "C", "C", "C", "C", "C", "C", "C", "C", "C", "C", "C", "C", "C", "C", "C", "C", "C", "C", "C", "C", "H", "H", "H", "H", "H", "H", "H", "H", "H", "H", "Cr", "Cr", "Cr", "Cr", "Cr", "Cr", "Cr", "Cr", "Cr", "Cr", "Cr", "Cr", "Cr", "Cr", "Cr", "Cr", "Cr", "Cr", "Cr", "Cr", "Cr", "Cr", "Cr", "Cr", "Cr", "Cr", "Cr", "Cr", "Cr", "Cr", "Cr", "Cr", "Cr", "Cr", "Cr", "Cr", "Cr", "Cr", "Cr", "Cr", "Cr", "Cr", "Cr", "Cr", "Cr", "Cr", "Cr", "Cr", "Cr", "Cr"], "cartesian_positions_angstrom": [[-4.119, 1.144, -16.304], [-3.742, 3.542, -16.301], [-6.132, 2.889, -16.301], [-8.525, 2.235, -16.304], [-1.727, 1.798, -16.302], [-6.888, -1.908, -16.302], [-2.104, -0.6, -16.301], [-4.496, -1.254, -16.299], [-6.509, 0.491, -16.298], [-1.351, 4.196, -16.294], [-4.742, 4.407, -14.381], [-5.879, -2.79, -14.384], [-2.344, 5.062, -14.382], [-5.494, -0.393, -14.382], [-3.096, 0.268, -14.38], [-0.709, 0.919, -14.384], [-7.506, 1.353, -14.369], [-5.108, 2.02, -14.373], [-7.885, -1.042, -14.375], [-2.744, 2.645, -14.372], [-5.041, 4.36, -11.604], [-5.032, 0.004, -11.604], [-3.777, 2.177, -11.599], [-2.524, 4.356, -11.603], [-6.294, -2.182, -11.601], [-1.256, 2.186, -11.598], [-6.296, 2.18, -11.605], [-7.548, 0.007, -11.603], [-2.517, -0.001, -11.603], [-0.001, -0.007, -11.6], [-5.04, 4.359, -10.499], [-3.778, 2.18, -10.496], [-5.036, 0.002, -10.501], [-6.295, 2.178, -10.503], [-6.292, -2.183, -10.499], [-2.522, 4.359, -10.5], [-1.256, 2.18, -10.496], [-2.519, -0.0, -10.5], [-7.553, 0.001, -10.5], [-1.259, 6.537, -10.499], [-5.036, -1.451, -10.017], [-5.037, 2.906, -10.016], [-6.294, 0.726, -10.018], [-7.553, 2.905, -10.018], [-3.781, 5.086, -10.02], [-7.55, -1.453, -10.02], [-3.776, 0.726, -10.016], [-2.518, 2.905, -10.02], [-1.261, 5.083, -10.021], [-1.259, 0.724, -10.018], [-5.034, 2.908, -8.468], [-5.035, -1.455, -8.471], [-7.556, -1.457, -8.471], [-6.296, -3.636, -8.472], [-3.779, 5.088, -8.473], [-3.777, 0.73, -8.47], [-1.26, 5.087, -8.474], [-6.297, 0.724, -8.471], [-2.517, 2.907, -8.472], [-1.256, 0.725, -8.472], [-3.775, 3.634, -7.956], [-1.26, 3.634, -7.954], [-2.515, 1.452, -7.958], [-3.778, -0.724, -7.957], [-6.296, 3.632, -7.958], [-6.297, -0.73, -7.959], [-5.04, 1.453, -7.957], [-1.26, -0.728, -7.958], [-7.552, -2.91, -7.955], [-7.555, 1.452, -7.955], [-2.517, 1.455, -6.418], [-1.261, 3.632, -6.416], [-3.778, 3.633, -6.416], [-3.778, -0.726, -6.419], [-1.26, -0.727, -6.418], [-7.553, 1.451, -6.415], [-5.037, 1.454, -6.419], [-6.292, -0.729, -6.418], [-7.554, -2.908, -6.416], [-5.032, -2.909, -6.418], [-3.778, 2.178, -5.902], [-7.553, -0.003, -5.906], [-2.518, 4.36, -5.905], [-6.295, 2.179, -5.904], [-1.259, 2.18, -5.903], [-3.776, -2.178, -5.904], [-8.812, 2.179, -5.904], [-2.52, -0.0, -5.906], [-6.293, -2.183, -5.905], [-5.035, 0.001, -5.904], [-5.033, -0.003, -4.365], [-7.552, -4.364, -4.363], [-3.776, -2.179, -4.364], [-2.517, 4.359, -4.365], [-6.295, 2.177, -4.363], [-7.556, -0.0, -4.365], [-1.258, 2.18, -4.364], [-2.519, -0.001, -4.364], [-3.776, 2.183, -4.36], [-6.295, -2.182, -4.363], [-5.036, -1.455, -3.849], [-6.294, 0.721, -3.851], [-2.516, -1.455, -3.85], [-3.777, 0.728, -3.85], [-5.038, 2.908, -3.85], [-1.258, 0.726, -3.851], [-2.515, 2.907, -3.85], [-6.294, -3.635, -3.85], [-7.553, -1.454, -3.85], [-1.261, 5.085, -3.848], [-5.036, -1.454, -2.313], [-6.294, 0.727, -2.313], [-2.518, -1.454, -2.313], [-3.777, 0.727, -2.313], [-5.036, 2.907, -2.313], [-1.259, 0.727, -2.313], [-2.518, 2.907, -2.313], [-6.294, -3.634, -2.313], [-7.553, -1.454, -2.313], [-1.259, 5.088, -2.313], [-3.777, -0.727, -1.799], [-5.036, 1.454, -1.799], [-1.259, -0.727, -1.799], [-2.518, 1.454, -1.799], [-3.777, 3.634, -1.799], [-7.553, -2.907, -1.799], [-1.259, 3.634, -1.799], [-5.036, -2.907, -1.799], [-6.294, -0.727, -1.799], [-7.553, 1.454, -1.799], [-3.777, -0.727, -0.257], [-5.036, 1.454, -0.257], [-1.259, -0.727, -0.257], [-2.518, 1.454, -0.257], [-3.777, 3.634, -0.257], [-7.553, -2.907, -0.257], [-1.259, 3.634, -0.257], [-5.036, -2.907, -0.257], [-6.294, -0.727, -0.257], [-7.553, 1.454, -0.257], [-2.518, 0.0, 0.257], [-3.777, 2.18, 0.257], [-7.553, -4.361, 0.257], [-1.259, 2.18, 0.257], [-2.518, 4.361, 0.257], [-6.294, -2.18, 0.257], [-7.553, 0.0, 0.257], [-3.777, -2.18, 0.257], [-5.036, 0.0, 0.257], [-6.294, 2.18, 0.257], [-2.518, 0.0, 1.799], [-3.777, 2.18, 1.799], [-7.553, -4.361, 1.799], [-1.259, 2.18, 1.799], [-2.518, 4.361, 1.799], [-6.294, -2.18, 1.799], [-7.553, 0.0, 1.799], [-3.777, -2.18, 1.799], [-5.036, 0.0, 1.799], [-6.294, 2.18, 1.799], [-1.259, 0.727, 2.313], [-2.518, 2.907, 2.313], [-6.294, -3.634, 2.313], [-7.553, -1.454, 2.313], [-1.259, 5.088, 2.313], [-5.036, -1.454, 2.313], [-6.294, 0.727, 2.313], [-2.518, -1.454, 2.313], [-3.777, 0.727, 2.313], [-5.036, 2.907, 2.313], [-1.256, 0.727, 3.85], [-2.516, 2.91, 3.851], [-6.297, -3.636, 3.85], [-7.554, -1.451, 3.85], [-1.259, 5.09, 3.85], [-5.036, -1.452, 3.851], [-6.292, 0.725, 3.849], [-2.516, -1.453, 3.85], [-3.775, 0.728, 3.849], [-5.035, 2.908, 3.851], [-3.776, 3.635, 4.364], [-6.295, -0.727, 4.366], [-1.259, -0.725, 4.366], [-2.515, 1.455, 4.362], [-3.776, -0.726, 4.365], [-5.038, -2.908, 4.362], [-5.035, 1.454, 4.363], [-1.257, 3.637, 4.368], [-7.552, -2.904, 4.362], [-7.55, 1.451, 4.365], [-6.296, -0.73, 5.906], [-2.52, 5.81, 5.907], [-3.778, -0.731, 5.905], [-3.778, 3.633, 5.904], [-2.518, 1.452, 5.903], [-6.296, 3.629, 5.902], [-5.035, 1.453, 5.904], [-1.259, 3.633, 5.908], [-7.554, 1.454, 5.904], [-7.555, -2.91, 5.902], [-3.777, 2.18, 6.42], [-5.036, -0.002, 6.418], [-5.038, 4.357, 6.418], [-6.294, 2.178, 6.42], [-1.258, 2.179, 6.42], [-6.294, -2.185, 6.418], [-2.52, -0.002, 6.419], [-2.519, 4.357, 6.421], [-1.26, 6.539, 6.417], [-7.553, 0.001, 6.417], [-3.778, 2.174, 7.959], [-5.039, 4.357, 7.958], [-5.04, -0.001, 7.957], [-1.26, 2.177, 7.96], [-2.518, -0.008, 7.959], [-6.292, -2.187, 7.957], [-6.297, 2.178, 7.958], [-2.517, 4.356, 7.959], [-1.262, 6.534, 7.956], [-7.555, -0.007, 7.957], [-2.52, 2.902, 8.47], [-5.038, -1.454, 8.471], [-7.551, -1.46, 8.472], [-7.558, 2.902, 8.471], [-5.036, 2.902, 8.47], [-1.259, 0.722, 8.472], [-3.777, 5.08, 8.473], [-3.778, 0.72, 8.471], [-1.258, 5.082, 8.472], [-6.299, 0.724, 8.473], [-2.52, 2.903, 10.016], [-5.036, -1.455, 10.018], [-5.04, 2.904, 10.017], [-7.556, 2.904, 10.018], [-3.776, 5.079, 10.019], [-7.552, -1.46, 10.019], [-1.262, 5.078, 10.019], [-6.291, 0.725, 10.02], [-1.262, 0.72, 10.019], [-3.776, 0.725, 10.019], [-3.779, 3.626, 10.501], [-6.295, -0.729, 10.496], [-5.038, -2.909, 10.498], [-2.52, 5.808, 10.505], [-5.033, 1.453, 10.503], [-7.557, -2.913, 10.499], [-2.518, 1.451, 10.505], [-7.555, 1.448, 10.494], [-1.26, 3.624, 10.504], [-3.775, -0.73, 10.497], [-3.769, 3.625, 11.603], [-6.29, -0.734, 11.6], [-5.044, -2.914, 11.6], [-2.524, 5.816, 11.61], [-7.557, -2.909, 11.601], [-5.029, 1.459, 11.607], [-2.518, 1.447, 11.607], [-1.255, 3.628, 11.606], [-7.553, 1.444, 11.598], [-3.776, -0.732, 11.601], [-0.958, 0.475, 14.355], [-5.002, 3.948, 14.357], [-6.126, -3.242, 14.357], [-2.606, 4.607, 14.358], [-8.149, -1.506, 14.366], [-3.368, -0.197, 14.365], [-7.768, 0.9, 14.366], [-2.982, 2.203, 14.369], [-5.749, -0.837, 14.366], [-5.369, 1.556, 14.368], [-2.347, -1.068, 16.28], [-6.753, 0.022, 16.284], [-1.592, 3.727, 16.287], [-4.74, -1.724, 16.286], [-8.766, 1.767, 16.282], [-3.984, 3.074, 16.287], [-6.375, 2.42, 16.286], [-7.13, -2.376, 16.286], [-1.97, 1.329, 16.287], [-4.362, 0.676, 16.287], [-7.763, 0.892, 18.3], [-5.371, 1.546, 18.3], [-2.978, 2.2, 18.299], [-8.14, -1.507, 18.299], [-5.748, -0.853, 18.3], [-3.356, -0.199, 18.3], [-0.965, 0.455, 18.301], [-6.126, -3.251, 18.3], [-4.992, 3.944, 18.3], [-2.6, 4.599, 18.3], [-6.756, 0.017, 20.313], [-4.364, 0.672, 20.313], [-1.972, 1.326, 20.314], [-7.134, -2.381, 20.314], [-4.742, -1.727, 20.314], [-2.35, -1.073, 20.314], [-8.77, 1.762, 20.314], [-6.378, 2.416, 20.314], [-3.986, 3.07, 20.314], [-1.595, 3.724, 20.314], [-5.75, -0.855, 22.325], [-3.36, -0.201, 22.326], [-0.967, 0.452, 22.326], [-6.128, -3.254, 22.328], [-4.995, 3.941, 22.326], [-2.603, 4.595, 22.326], [-7.764, 0.888, 22.325], [-5.374, 1.542, 22.325], [-2.981, 2.197, 22.326], [-8.142, -1.51, 22.325]]}, "structure_relaxed_in_r2scan": {"lattice_angstrom": [[-1.259, 6.541, 0.0], [-7.553, -4.361, 0.0], [2.133, 0.192, 41.155]], "species": ["Cr", "Cr", "Cr", "Cr", "Cr", "Cr", "Cr", "Cr", "Cr", "Cr", "Cr", "Cr", "Cr", "Cr", "Cr", "Cr", "Cr", "Cr", "Cr", "Cr", "H", "H", "H", "H", "H", "H", "H", "H", "H", "H", "C", "C", "C", "C", "C", "C", "C", "C", "C", "C", "C", "C", "C", "C", "C", "C", "C", "C", "C", "C", "C", "C", "C", "C", "C", "C", "C", "C", "C", "C", "C", "C", "C", "C", "C", "C", "C", "C", "C", "C", "C", "C", "C", "C", "C", "C", "C", "C", "C", "C", "C", "C", "C", "C", "C", "C", "C", "C", "C", "C", "C", "C", "C", "C", "C", "C", "C", "C", "C", "C", "C", "C", "C", "C", "C", "C", "C", "C", "C", "C", "C", "C", "C", "C", "C", "C", "C", "C", "C", "C", "C", "C", "C", "C", "C", "C", "C", "C", "C", "C", "C", "C", "C", "C", "C", "C", "C", "C", "C", "C", "C", "C", "C", "C", "C", "C", "C", "C", "C", "C", "C", "C", "C", "C", "C", "C", "C", "C", "C", "C", "C", "C", "C", "C", "C", "C", "C", "C", "C", "C", "C", "C", "C", "C", "C", "C", "C", "C", "C", "C", "C", "C", "C", "C", "C", "C", "C", "C", "C", "C", "C", "C", "C", "C", "C", "C", "C", "C", "C", "C", "C", "C", "C", "C", "C", "C", "C", "C", "C", "C", "C", "C", "C", "C", "C", "C", "C", "C", "C", "C", "C", "C", "C", "C", "C", "C", "C", "C", "C", "C", "C", "C", "C", "C", "C", "C", "C", "C", "C", "C", "C", "C", "C", "C", "C", "C", "C", "C", "C", "C", "H", "H", "H", "H", "H", "H", "H", "H", "H", "H", "Cr", "Cr", "Cr", "Cr", "Cr", "Cr", "Cr", "Cr", "Cr", "Cr", "Cr", "Cr", "Cr", "Cr", "Cr", "Cr", "Cr", "Cr", "Cr", "Cr", "Cr", "Cr", "Cr", "Cr", "Cr", "Cr", "Cr", "Cr", "Cr", "Cr", "Cr", "Cr", "Cr", "Cr", "Cr", "Cr", "Cr", "Cr", "Cr", "Cr", "Cr", "Cr", "Cr", "Cr", "Cr", "Cr", "Cr", "Cr", "Cr", "Cr"], "cartesian_positions_angstrom": [[-4.109, 1.137, -16.592], [-3.729, 3.536, -16.592], [-6.121, 2.884, -16.591], [-8.513, 2.228, -16.59], [-1.716, 1.791, -16.591], [-6.877, -1.914, -16.591], [-2.094, -0.607, -16.59], [-4.485, -1.26, -16.59], [-6.499, 0.485, -16.592], [-1.338, 4.19, -16.592], [-4.744, 4.406, -14.657], [-5.869, -2.78, -14.66], [-2.344, 5.067, -14.659], [-5.498, -0.389, -14.658], [-3.096, 0.272, -14.658], [-0.713, 0.918, -14.662], [-7.511, 1.357, -14.664], [-5.112, 2.017, -14.661], [-7.882, -1.036, -14.662], [-2.732, 2.659, -14.662], [-5.042, 4.356, -11.618], [-5.034, -0.002, -11.623], [-3.78, 2.176, -11.615], [-2.518, 4.359, -11.612], [-6.297, -2.18, -11.619], [-1.262, 2.181, -11.61], [-6.298, 2.178, -11.62], [-7.55, 0.002, -11.618], [-2.517, -0.004, -11.616], [0.002, 0.001, -11.615], [-5.038, 4.357, -10.513], [-3.778, 2.178, -10.511], [-5.036, -0.004, -10.518], [-6.297, 2.177, -10.515], [-6.298, -2.18, -10.514], [-2.518, 4.361, -10.508], [-1.26, 2.181, -10.506], [-2.517, -0.002, -10.511], [-7.553, 0.0, -10.513], [-1.26, 6.542, -10.511], [-5.038, -1.456, -10.029], [-5.038, 2.903, -10.028], [-6.292, 0.724, -10.029], [-7.553, 2.907, -10.028], [-3.78, 5.085, -10.026], [-7.554, -1.452, -10.023], [-3.778, 0.723, -10.029], [-2.521, 2.906, -10.024], [-1.258, 5.088, -10.024], [-1.26, 0.726, -10.022], [-5.034, 2.906, -8.478], [-5.034, -1.456, -8.479], [-7.553, -1.456, -8.473], [-6.295, -3.636, -8.478], [-3.775, 5.086, -8.476], [-3.777, 0.725, -8.479], [-1.26, 5.086, -8.474], [-6.294, 0.727, -8.479], [-2.518, 2.906, -8.474], [-1.262, 0.726, -8.472], [-3.777, 3.633, -7.964], [-1.259, 3.632, -7.963], [-2.522, 1.452, -7.962], [-3.776, -0.728, -7.968], [-6.294, 3.632, -7.968], [-6.292, -0.727, -7.97], [-5.035, 1.452, -7.966], [-1.26, -0.728, -7.963], [-7.554, -2.91, -7.964], [-7.554, 1.452, -7.966], [-2.52, 1.453, -6.419], [-1.258, 3.633, -6.42], [-3.775, 3.632, -6.421], [-3.777, -0.727, -6.425], [-1.258, -0.728, -6.42], [-7.554, 1.452, -6.423], [-5.038, 1.454, -6.424], [-6.292, -0.729, -6.427], [-7.554, -2.908, -6.422], [-5.036, -2.907, -6.426], [-3.78, 2.179, -5.908], [-7.55, -0.002, -5.912], [-2.517, 4.36, -5.908], [-6.296, 2.181, -5.911], [-1.26, 2.178, -5.91], [-3.777, -2.182, -5.912], [-8.812, 2.179, -5.91], [-2.519, -0.002, -5.91], [-6.295, -2.181, -5.91], [-5.036, -0.0, -5.911], [-5.036, 0.001, -4.369], [-7.552, -4.36, -4.368], [-3.777, -2.18, -4.369], [-2.518, 4.36, -4.365], [-6.294, 2.181, -4.369], [-7.553, 0.001, -4.369], [-1.257, 2.178, -4.367], [-2.517, 0.001, -4.368], [-3.777, 2.18, -4.365], [-6.294, -2.182, -4.368], [-5.036, -1.453, -3.854], [-6.295, 0.727, -3.854], [-2.518, -1.453, -3.854], [-3.776, 0.726, -3.854], [-5.036, 2.908, -3.854], [-1.259, 0.725, -3.853], [-2.516, 2.905, -3.854], [-6.294, -3.635, -3.853], [-7.553, -1.453, -3.854], [-1.258, 5.088, -3.854], [-5.036, -1.454, -2.313], [-6.294, 0.727, -2.313], [-2.518, -1.454, -2.313], [-3.777, 0.727, -2.313], [-5.036, 2.907, -2.313], [-1.259, 0.727, -2.313], [-2.518, 2.907, -2.313], [-6.294, -3.634, -2.313], [-7.553, -1.454, -2.313], [-1.259, 5.088, -2.313], [-3.777, -0.727, -1.799], [-5.036, 1.454, -1.799], [-1.259, -0.727, -1.799], [-2.518, 1.454, -1.799], [-3.777, 3.634, -1.799], [-7.553, -2.907, -1.799], [-1.259, 3.634, -1.799], [-5.036, -2.907, -1.799], [-6.294, -0.727, -1.799], [-7.553, 1.454, -1.799], [-3.777, -0.727, -0.257], [-5.036, 1.454, -0.257], [-1.259, -0.727, -0.257], [-2.518, 1.454, -0.257], [-3.777, 3.634, -0.257], [-7.553, -2.907, -0.257], [-1.259, 3.634, -0.257], [-5.036, -2.907, -0.257], [-6.294, -0.727, -0.257], [-7.553, 1.454, -0.257], [-2.518, 0.0, 0.257], [-3.777, 2.18, 0.257], [-7.553, -4.361, 0.257], [-1.259, 2.18, 0.257], [-2.518, 4.361, 0.257], [-6.294, -2.18, 0.257], [-7.553, 0.0, 0.257], [-3.777, -2.18, 0.257], [-5.036, 0.0, 0.257], [-6.294, 2.18, 0.257], [-2.518, 0.0, 1.799], [-3.777, 2.18, 1.799], [-7.553, -4.361, 1.799], [-1.259, 2.18, 1.799], [-2.518, 4.361, 1.799], [-6.294, -2.18, 1.799], [-7.553, 0.0, 1.799], [-3.777, -2.18, 1.799], [-5.036, 0.0, 1.799], [-6.294, 2.18, 1.799], [-1.259, 0.727, 2.313], [-2.518, 2.907, 2.313], [-6.294, -3.634, 2.313], [-7.553, -1.454, 2.313], [-1.259, 5.088, 2.313], [-5.036, -1.454, 2.313], [-6.294, 0.727, 2.313], [-2.518, -1.454, 2.313], [-3.777, 0.727, 2.313], [-5.036, 2.907, 2.313], [-1.259, 0.726, 3.854], [-2.516, 2.903, 3.854], [-6.296, -3.635, 3.853], [-7.554, -1.455, 3.853], [-1.261, 5.086, 3.854], [-5.037, -1.457, 3.853], [-6.296, 0.724, 3.853], [-2.52, -1.458, 3.854], [-3.778, 0.726, 3.854], [-5.034, 2.903, 3.854], [-3.775, 3.629, 4.368], [-6.295, -0.729, 4.367], [-1.262, -0.728, 4.366], [-2.519, 1.45, 4.37], [-3.778, -0.729, 4.365], [-5.035, -2.911, 4.365], [-5.038, 1.45, 4.368], [-1.258, 3.633, 4.368], [-7.554, -2.908, 4.367], [-7.555, 1.452, 4.365], [-6.296, -0.727, 5.908], [-2.517, 5.812, 5.908], [-3.775, -0.73, 5.908], [-3.774, 3.631, 5.91], [-2.517, 1.451, 5.913], [-6.292, 3.632, 5.907], [-5.035, 1.451, 5.91], [-1.258, 3.631, 5.91], [-7.554, 1.453, 5.907], [-7.552, -2.908, 5.908], [-3.776, 2.178, 6.423], [-5.035, -0.004, 6.419], [-5.033, 4.358, 6.42], [-6.294, 2.179, 6.419], [-1.257, 2.178, 6.423], [-6.292, -2.182, 6.417], [-2.516, -0.004, 6.423], [-2.516, 4.359, 6.422], [-1.26, 6.54, 6.419], [-7.554, 0.0, 6.421], [-3.777, 2.177, 7.965], [-5.037, 4.36, 7.963], [-5.035, -0.001, 7.962], [-1.256, 2.177, 7.966], [-2.518, -0.003, 7.966], [-6.294, -2.181, 7.96], [-6.298, 2.179, 7.961], [-2.516, 4.357, 7.965], [-1.257, 6.538, 7.961], [-7.552, 0.001, 7.963], [-2.517, 2.903, 8.475], [-5.036, -1.454, 8.474], [-7.551, -1.453, 8.473], [-7.555, 2.908, 8.474], [-5.038, 2.905, 8.471], [-1.258, 0.722, 8.474], [-3.776, 5.084, 8.474], [-3.777, 0.724, 8.478], [-1.259, 5.086, 8.477], [-6.293, 0.726, 8.476], [-2.517, 2.905, 10.024], [-5.033, -1.458, 10.024], [-5.032, 2.906, 10.022], [-7.554, 2.905, 10.024], [-3.776, 5.087, 10.024], [-7.553, -1.458, 10.023], [-1.262, 5.084, 10.027], [-6.295, 0.722, 10.027], [-1.261, 0.727, 10.024], [-3.776, 0.727, 10.028], [-3.775, 3.634, 10.511], [-6.293, -0.733, 10.51], [-5.034, -2.912, 10.508], [-2.519, 5.815, 10.511], [-5.037, 1.452, 10.51], [-7.554, -2.911, 10.512], [-2.518, 1.454, 10.513], [-7.555, 1.45, 10.506], [-1.258, 3.63, 10.51], [-3.776, -0.728, 10.509], [-3.774, 3.634, 11.616], [-6.296, -0.732, 11.616], [-5.033, -2.911, 11.614], [-2.519, 5.813, 11.617], [-7.555, -2.911, 11.618], [-5.036, 1.449, 11.616], [-2.516, 1.451, 11.619], [-1.26, 3.632, 11.616], [-7.555, 1.452, 11.612], [-3.777, -0.728, 11.615], [-0.963, 0.457, 14.546], [-4.997, 3.942, 14.544], [-6.127, -3.249, 14.546], [-2.604, 4.598, 14.546], [-8.146, -1.507, 14.545], [-3.363, -0.202, 14.541], [-7.763, 0.895, 14.541], [-2.98, 2.2, 14.545], [-5.749, -0.849, 14.54], [-5.372, 1.546, 14.539], [-2.353, -1.07, 16.471], [-6.758, 0.023, 16.469], [-1.597, 3.728, 16.47], [-4.744, -1.723, 16.472], [-8.774, 1.767, 16.472], [-3.991, 3.073, 16.47], [-6.382, 2.42, 16.471], [-7.136, -2.375, 16.471], [-1.976, 1.328, 16.47], [-4.368, 0.674, 16.471], [-7.766, 0.894, 18.5], [-5.374, 1.548, 18.5], [-2.982, 2.202, 18.499], [-8.143, -1.505, 18.5], [-5.752, -0.851, 18.5], [-3.36, -0.196, 18.5], [-0.968, 0.458, 18.501], [-6.129, -3.249, 18.5], [-4.997, 3.946, 18.501], [-2.605, 4.6, 18.5], [-6.759, 0.021, 20.517], [-4.367, 0.676, 20.517], [-1.975, 1.33, 20.517], [-7.136, -2.377, 20.517], [-4.745, -1.723, 20.516], [-2.353, -1.069, 20.516], [-8.773, 1.766, 20.516], [-6.381, 2.42, 20.516], [-3.989, 3.074, 20.517], [-1.598, 3.728, 20.517], [-5.752, -0.851, 22.533], [-3.36, -0.197, 22.534], [-0.968, 0.458, 22.534], [-6.129, -3.25, 22.534], [-4.996, 3.946, 22.534], [-2.604, 4.6, 22.534], [-7.766, 0.894, 22.534], [-5.373, 1.548, 22.533], [-2.982, 2.202, 22.533], [-8.144, -1.505, 22.533]]}}], "notes_on_the_results": {"notes": ["at hole barriers under 0.59 eV the Fermi level is inside r²SCAN's own valence band, whose holes may hold the barrier up"]}, "run_times": ["structure search with the learned potential PET-MAD, 2 runs (310 atoms): 1,609 to 2,156 s each on 16 vCPUs (AMD EPYC).", "r²SCAN relaxation in our DFT code, 2 runs (310 atoms): 614 to 752 s each on 16 vCPUs (AMD EPYC).", "r²SCAN single point in our DFT code (310 atoms): 1,485 s on 60 vCPUs (Intel Xeon).", "r²SCAN single point in our DFT code (310 atoms): 1,848 s on 16 vCPUs (AMD EPYC)."]}